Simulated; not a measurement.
{"title": "First ligand exchange, on hydroxylated anatase TiO₂(001), with 4.7 terminal OH per nm²: TiCp₂Me₂ binds at O–H and loses Me as CH₄", "sort": "first ligand exchange", "process": "Steps of this sort occur in a precursor's half-cycle of atomic layer deposition. These molecules and this surface are one of many combinations that were calculated for comparison, and need not be a working process.", "equation": "O–H* + TiCp₂Me₂ → O–Ti(C₅H₅)₂Me* + CH₄", "notation": "A star marks what is bound to the surface. Cp is cyclopentadienyl and Me is methyl.", "surface": "hydroxylated anatase TiO₂(001), with 4.7 terminal OH per nm²", "molecules": ["TiCp₂Me₂, bis(cyclopentadienyl)dimethyltitanium", "CH₄, methane"], "series": [{"series": "on several surfaces: TiCp₂Me₂ binds at X–H and loses Me as CH₄", "what_changes": "the surface", "here": "hydroxylated anatase TiO₂(001), with 4.7 terminal OH per nm²"}, {"series": "on hydroxylated anatase TiO₂(001), with 4.7 terminal OH per nm²: Ti(C₅H₅)₂L₂ binds at O–H and loses L as HL", "what_changes": "the ligand L", "here": "Me"}], "method": {"slab": "The slab was cut from the bulk crystal, with 4 trilayers, of which the lowest 2 are held. Split water has opened every third row of its Ti–O–Ti bridges, at places that were sought with the learned potential PET-MAD and ranked in r²SCAN+rVV10. Its back has the same ending, which is held too. The cell has r²SCAN+rVV10's own lattice constants. The spacing of the opened rows is this cell's, and the slab leaves out the real clean face's reconstruction. One OH in six gives no hydrogen bond. For this record DFT relaxed all but the 63 held atoms of the slab's 126 (Ti₃₆H₁₂O₇₈), in a periodic cell of 11.33 by 11.33 Å at 90° (1.28 nm²) that is 30 Å high.", "dft": "Plane-wave PAW DFT in our DFT code, with a cutoff of 540 eV (around which the plane waves fade out), a 2×2 mesh of k-points shifted from Γ by 0.5 and 0.5 of a step, Gaussian smearing of 0.01 eV and a dipole correction. Each gas is one molecule in a box, at the same cutoff. Structures were converged on r²SCAN+rVV10's own forces, to 0.03 eV/Å unless a doubt says otherwise, by our optimiser, in which a learned potential only chooses the next point. Each energy is then a single point with a search for lower electronic states, magnetic ones included. The values in HSE06-D3(BJ), rev-vdW-DF2, RPBE and ωB97M-V are such single points on r²SCAN+rVV10's structures, and not those methods' own minima or saddles. RPBE has no dispersion term, so can put a state that dispersion binds, as it does a large adsorbed molecule, far too high.", "search": "Paths were searched with the potential PET-MAD (PET-MAD-S 1.6, learned from r²SCAN without spin), with D3(BJ) added. From 26 choices of reacting atoms it relaxed 224 poses with the bonds half made, tried to climb from 32 of them to saddles, and drove the bonds from 20 other starts, and found 27 paths, repeats included. The choices were of these sorts: at an OH bonded to one Ti, with that group's own hydrogen; at an OH bonded to one Ti, with the proton of a neighbour, an OH bonded to one Ti; at an OH bonded to one Ti, with that group's own hydrogen, from a start that also touches an OH bonded to one Ti; at an OH bonded to one Ti, with that group's own hydrogen, from a start that also touches an O atom bonded to three Ti. A second learned potential made 179 further searches for saddles and relaxed 200 poses of the adsorbed gas. 10 of the lowest paths were then tried in DFT. The record gives one that runs downhill from the gas if there is one, and otherwise the lowest, preferring those without side reactions. Each saddle has a negative curvature in DFT, and was followed down on both sides. A lower path, or another reaction altogether, may exist. Any barrier between the gas and the path's start wasn't searched for in DFT.", "zero_point_terms": "They are harmonic, from the vibrations of 8 atoms at and around the reacting bonds, with all the others held. Each is for r²SCAN+rVV10's own states, and needn't suit a method whose value is between others. None is given for a value whose free molecule isn't wholly among those atoms.", "warnings": "The optimiser's points go through the program's interface for dynamics, which can warn of a trajectory's energy whenever the search jumps to an unrelated structure. A real change of electronic state at a given structure shows against its single point, and is then listed as a doubt."}, "known_errors": ["This sort of step missed our check against measurements. Against 4 measured apparent activation energies, of silanes with silica's OH and of water with Al–CH₃, with zero-point terms added, r²SCAN+rVV10 was off by 0.27 eV on average (31% of their mean size), and too low in 2. On the same structures the error was 0.26 eV (30%) in HSE06-D3(BJ), 0.28 eV (33%) in rev-vdW-DF2, 0.48 eV (56%) in RPBE. Of 5 differences over 0.3 eV between those cases, r²SCAN+rVV10 had the right sign in 3, and was off by 0.45 eV (55%) on average. One reference was measured in supercritical CO₂, and one is our slope through two measured rates. No barrier of a metal precursor, or on a nitride, was checked. As a rough test of energies, one molecule's ligand exchanges in r²SCAN+rVV10 released this share of a whole cycle's measured heat, which includes the film's condensation: 72% for Al₂O₃.", "In 97 random steps of this kind, searched with one potential, a second search with twice the tries found a path more than 0.1 eV lower, or one with no barrier, in 16, where barriers averaged 0.9 eV. Three slower ones hadn't ended, and neither search can find a mechanism that wasn't among its routes.", "On our structures, mostly of non-metals, VASP's single points repeated 133 of r²SCAN+rVV10's barriers to 0.008 eV on average (1% of their mean size), and 159 reaction energies to 0.012 eV (1%). A finer k-mesh moved such values by under 0.01 eV on average (under 1%), and by 0.17 eV at most.", "Energies are electronic ones, extrapolated to no smearing, with no zero-point, thermal or entropy terms and no spin–orbit coupling. They hold for this slab and coverage, and the slab's size wasn't varied for this case."], "reacting_bonds": {"site_and_mechanism": "at an OH bonded to one Ti, with that group's own hydrogen", "bonds_to_form": ["H126–C148", "Ti127–O123"], "bonds_to_break": ["O123–H126", "Ti127–C148"]}, "outcome": "Two saddles were found on the path.", "values": [{"quantity": "barrier", "definition": "The energy of saddle 1 less that of the adsorbed complex. It's the path's largest rise from a minimum to a later saddle. The path itself starts 0.10 eV above the latter, and no barrier between those two was calculated.", "eV": {"r²SCAN+rVV10": 0.24, "HSE06-D3(BJ)": 0.41, "rev-vdW-DF2": 0.17, "RPBE": 0.42, "ωB97M-V": 0.51}, "agreement": "The slab's 4 methods with dispersion span 0.34 eV, or 142% of r²SCAN+rVV10's value.", "zero_point_term_to_add_eV": {"r²SCAN+rVV10": -0.1}}, {"quantity": "saddle's energy from the gas", "definition": "The energy of saddle 1 less that of the reactants apart. It's negative where the saddle lies below the gas's level.", "eV": {"r²SCAN+rVV10": -0.53, "HSE06-D3(BJ)": -0.53, "rev-vdW-DF2": -0.47, "RPBE": 0.64, "ωB97M-V": -0.29}, "agreement": "The slab's 4 methods with dispersion agree on the sign, and span 0.24 eV, or 45% of r²SCAN+rVV10's value. RPBE, without dispersion, has the opposite sign to r²SCAN+rVV10."}, {"quantity": "reverse barrier", "definition": "The energy of saddle 1 less that of the path's end. It's the largest such rise on the way back from the path's end.", "eV": {"r²SCAN+rVV10": 2.05, "HSE06-D3(BJ)": 2.17, "rev-vdW-DF2": 1.95, "RPBE": 1.75, "ωB97M-V": 2.24}, "agreement": "The slab's 4 methods with dispersion span 0.29 eV, or 14% of r²SCAN+rVV10's value.", "zero_point_term_to_add_eV": {"r²SCAN+rVV10": -0.09}}, {"quantity": "largest rise", "definition": "Each method's own largest rise from one state to a later one, between the reactants and the products, among the states that it calculated. In r²SCAN+rVV10 it's from the adsorbed complex to saddle 1.", "eV": {"r²SCAN+rVV10": 0.24, "HSE06-D3(BJ)": 0.41, "rev-vdW-DF2": 0.18, "RPBE": 0.64, "ωB97M-V": 0.51}, "agreement": "The slab's 4 methods with dispersion span 0.33 eV, or 138% of r²SCAN+rVV10's value.", "zero_point_term_to_add_eV": {"r²SCAN+rVV10": -0.1}}, {"quantity": "adsorption energy", "definition": "The energy of the adsorbed complex less that of the reactants apart. It's negative where the gas binds, before it reacts. Only places near the reacting sites were searched.", "eV": {"r²SCAN+rVV10": -0.77, "HSE06-D3(BJ)": -0.94, "rev-vdW-DF2": -0.63, "RPBE": 0.22, "ωB97M-V": -0.8}, "agreement": "The slab's 4 methods with dispersion agree on the sign, and span 0.31 eV, or 40% of r²SCAN+rVV10's value. RPBE, without dispersion, has the opposite sign to r²SCAN+rVV10."}, {"quantity": "reaction energy", "definition": "The energy of the products apart less that of the reactants apart. It's negative where the step releases energy. The surface after was relaxed from this path's end, and may not be in its lowest form.", "eV": {"r²SCAN+rVV10": -2.39, "HSE06-D3(BJ)": -2.46, "rev-vdW-DF2": -2.24, "RPBE": -1.22, "ωB97M-V": -2.31}, "agreement": "The slab's 4 methods with dispersion agree on the sign, and span 0.22 eV, or 9% of r²SCAN+rVV10's value. RPBE, without dispersion, has the same sign as r²SCAN+rVV10."}, {"quantity": "reaction energy before anything leaves", "definition": "The energy of the path's end less that of the reactants apart.", "eV": {"r²SCAN+rVV10": -2.59, "HSE06-D3(BJ)": -2.7, "rev-vdW-DF2": -2.42, "RPBE": -1.11, "ωB97M-V": -2.53}, "agreement": "The slab's 4 methods with dispersion agree on the sign, and span 0.28 eV, or 11% of r²SCAN+rVV10's value. RPBE, without dispersion, has the same sign as r²SCAN+rVV10."}, {"quantity": "desorption energy of what leaves", "definition": "The energy of the products apart less that of the path's end. It includes the surface's relaxation afterwards, and no barrier to it was searched for.", "eV": {"r²SCAN+rVV10": 0.2, "HSE06-D3(BJ)": 0.24, "rev-vdW-DF2": 0.18, "RPBE": -0.11, "ωB97M-V": 0.22}, "agreement": "The slab's 4 methods with dispersion agree on the sign, and span 0.06 eV, or 30% of r²SCAN+rVV10's value. RPBE, without dispersion, has the opposite sign to r²SCAN+rVV10.", "zero_point_term_to_add_eV": {"r²SCAN+rVV10": -0.03}}], "rate_constants": {"about": "log₁₀ of rates in s⁻¹ over one saddle at one site, by harmonic transition-state theory. Each takes its method's energies, and r²SCAN+rVV10's quantum vibrations of the atoms that the zero-point terms cover, with those under 50 cm⁻¹ raised to that. The spread is that of the methods with dispersion. It isn't the whole error, since tunnelling, other paths, anharmonic motion and the other atoms' entropy are left out. None is given where a barrier is too low for the theory, or from a molecule that the method binds by under 3kT. They haven't been checked against measurements, and aren't rates of growth or etching.", "tables": [{"of": "From the adsorbed complex over saddle 1. The molecule can desorb instead, so this doesn't rank gases by how readily they react.", "rates": [{"celsius": 100, "log10_per_second": {"r²SCAN+rVV10": 10.5, "HSE06-D3(BJ)": 8.3, "rev-vdW-DF2": 11.5, "RPBE": null, "ωB97M-V": 6.9}, "spread_in_decades": 4.6}, {"celsius": 200, "log10_per_second": {"r²SCAN+rVV10": 10.9, "HSE06-D3(BJ)": 9.1, "rev-vdW-DF2": 11.7, "RPBE": null, "ωB97M-V": 8.0}, "spread_in_decades": 3.7}, {"celsius": 300, "log10_per_second": {"r²SCAN+rVV10": 11.2, "HSE06-D3(BJ)": 9.7, "rev-vdW-DF2": 11.8, "RPBE": null, "ωB97M-V": 8.8}, "spread_in_decades": 3.0}, {"celsius": 400, "log10_per_second": {"r²SCAN+rVV10": 11.3, "HSE06-D3(BJ)": 10.1, "rev-vdW-DF2": 11.9, "RPBE": null, "ωB97M-V": 9.3}, "spread_in_decades": 2.6}]}, {"of": "Backwards from the path's end over saddle 1. The molecule can desorb instead, so this doesn't rank gases by how readily they react.", "rates": [{"celsius": 100, "log10_per_second": {"r²SCAN+rVV10": -16.2, "HSE06-D3(BJ)": -17.7, "rev-vdW-DF2": -14.8, "RPBE": null, "ωB97M-V": -18.7}, "spread_in_decades": 3.9}, {"celsius": 200, "log10_per_second": {"r²SCAN+rVV10": -10.7, "HSE06-D3(BJ)": -11.9, "rev-vdW-DF2": -9.6, "RPBE": null, "ωB97M-V": -12.7}, "spread_in_decades": 3.1}, {"celsius": 300, "log10_per_second": {"r²SCAN+rVV10": -7.2, "HSE06-D3(BJ)": -8.1, "rev-vdW-DF2": -6.3, "RPBE": null, "ωB97M-V": -8.8}, "spread_in_decades": 2.5}, {"celsius": 400, "log10_per_second": {"r²SCAN+rVV10": null, "HSE06-D3(BJ)": -5.5, "rev-vdW-DF2": null, "RPBE": null, "ωB97M-V": -6.1}}]}]}, "notes": ["A separate search over sites and conformers found no product of this equation alone that lies more than 0.05 eV below this path's."], "states": {"about": "All of these are r²SCAN+rVV10's, unless a key names another method. An atom's number is its place in the cell, and a bonded neighbour is any atom within about 1.3 times the sum of the covalent radii, which at a saddle can be a mere contact. Energies count from the surface before the step, with any arriving gas far away. An imaginary wavenumber is from DFT's curvature along a direction that the optimiser's model gave, so its size is a lower limit. Stiff vibrations are the harmonic ones above 1300 cm⁻¹, of the atoms around the reacting bonds alone. A slab's gap and edges are those of the whole thin slab at its k-points, surface states and underside included, so they aren't the material's own. Those points omit Γ, so they can overstate even the slab's gap, and serve only to compare states. Where a molecule has no bound empty level, its LUMO is a state of its box. The dipole is the whole cell's, and is positive where its positive end is on top.", "in_order": [{"state": "the surface before the step", "is": "a minimum", "lengths_Å": {"O123–H126": 0.96}, "stiff_vibrations_per_cm": [3816], "bonded_neighbours_Å": {"O123": "H126 0.96, Ti106 1.85", "H126": "O123 0.96"}, "bader_charges_e": {"O123": -1.17, "H126": 0.61}, "gap_eV": {"r²SCAN+rVV10": 3.1, "HSE06-D3(BJ)": 4.25}, "band_edges_from_the_vacuum_eV": {"r²SCAN+rVV10": {"highest_filled": -8.0, "lowest_empty": -4.9}, "HSE06-D3(BJ)": {"highest_filled": -8.79, "lowest_empty": -4.54}}, "dipole_e_Å": 0.01}, {"state": "the arriving gas", "is": "a molecule of TiC₁₂H₁₆", "lengths_Å": {"Ti127–C148": 2.16}, "stiff_vibrations_per_cm": [1439, 1444, 3003, 3084, 3099], "bonded_neighbours_Å": {"Ti127": "12 C at 2.16 to 2.43", "C148": "H151 1.09, H149 1.09, H150 1.09, Ti127 2.16"}, "bader_charges_e": {"Ti127": 1.81, "C148": -0.37}, "homo_lumo_gap_eV": {"r²SCAN+rVV10": 3.45, "HSE06-D3(BJ)": 4.48}}, {"state": "the adsorbed complex", "is": "a minimum off the path, the lowest that was found with the gas whole, which may lie at another site", "energy_eV": -0.77, "lengths_Å": {"Ti127–C148": 2.18, "C148–H125": 2.18, "H154–Ti101": 2.86}, "stiff_vibrations_per_cm": [1440, 1449, 2994, 3090, 3100, 3695], "bonded_neighbours_Å": {"Ti101": "O112 1.80, O111 1.85, O92 1.91, O82 1.92, O91 1.93", "H125": "O118 0.98", "Ti127": "12 C at 2.15 to 2.43", "C148": "H151 1.09, H150 1.09, H149 1.09, Ti127 2.18", "H154": "C152 1.09"}, "bader_charges_e": {"Ti101": 2.33, "H125": 0.61, "Ti127": 1.81, "C148": -0.4, "H154": -0.04, "sum over the atoms from the gas": 0.07}, "gap_eV": {"r²SCAN+rVV10": 1.47, "HSE06-D3(BJ)": 2.22}, "dipole_e_Å": 0.49}, {"state": "the path's start", "is": "a minimum", "energy_eV": -0.68, "lengths_Å": {"H126–C148": 1.92, "Ti127–O123": 3.61, "O123–H126": 1.0, "Ti127–C148": 2.17}}, {"state": "saddle 1", "is": "a saddle", "energy_eV": -0.53, "lengths_Å": {"H126–C148": 1.42, "Ti127–O123": 3.38, "O123–H126": 1.21, "Ti127–C148": 2.24}, "angles_deg": {"O123–H126–C148": 158, "Ti127–C148–H126": 78, "H126–O123–Ti127": 29, "C148–Ti127–O123": 50}, "imaginary_wavenumber_per_cm": 1030, "stiff_vibrations_per_cm": [1386, 1442, 1492, 2855, 3069, 3132], "bonded_neighbours_Å": {"O123": "H126 1.21, Ti106 1.76", "H126": "O123 1.21", "Ti127": "H150 2.05, 12 C at 2.20 to 2.41", "C148": "H149 1.09, H151 1.09, H150 1.11, Ti127 2.24"}, "bader_charges_e": {"O123": -1.12, "H126": 0.47, "Ti127": 1.79, "C148": -0.46}, "gap_eV": {"r²SCAN+rVV10": 2.13, "HSE06-D3(BJ)": 2.92}, "dipole_e_Å": 0.73, "other_bonds_since_the_reactants": "Ti127–H150 formed"}, {"state": "intermediate 1", "is": "a minimum", "energy_eV": -1.08, "lengths_Å": {"H126–C148": 1.11, "Ti127–O123": 3.5, "O123–H126": 2.18, "Ti127–C148": 2.5}, "stiff_vibrations_per_cm": [1357, 1431, 1496, 1574, 2832, 2962, 3113, 3179], "bonded_neighbours_Å": {"O123": "Ti106 1.69", "H126": "C148 1.11", "Ti127": "H150 2.11, 12 C at 2.19 to 2.50", "C148": "H151 1.09, H149 1.09, H150 1.10, H126 1.11, Ti127 2.50"}, "bader_charges_e": {"O123": -1.07, "H126": 0.04, "Ti127": 1.79, "C148": -0.12}, "gap_eV": {"r²SCAN+rVV10": 2.75, "HSE06-D3(BJ)": 3.98}, "dipole_e_Å": 1.4, "other_bonds_since_the_reactants": "Ti127–H150 formed"}, {"state": "saddle 2", "is": "a saddle", "energy_eV": -0.98, "lengths_Å": {"H126–C148": 1.1, "Ti127–O123": 3.04, "O123–H126": 2.34, "Ti127–C148": 2.68}, "angles_deg": {"O123–H126–C148": 131, "Ti127–C148–H126": 61, "H126–O123–Ti127": 50, "C148–Ti127–O123": 67}, "imaginary_wavenumber_per_cm": 61, "stiff_vibrations_per_cm": [1334, 1368, 1526, 1564, 2980, 3079, 3129, 3187], "bonded_neighbours_Å": {"O123": "Ti106 1.71", "H126": "C148 1.10", "Ti127": "11 C at 2.20 to 2.41", "C148": "H149 1.09, H151 1.09, H150 1.09, H126 1.10"}, "bader_charges_e": {"O123": -1.08, "H126": 0.01, "Ti127": 1.8, "C148": -0.08}, "gap_eV": {"r²SCAN+rVV10": 2.84, "HSE06-D3(BJ)": 3.69}, "dipole_e_Å": 1.2}, {"state": "the path's end", "is": "a minimum", "energy_eV": -2.59, "lengths_Å": {"H126–C148": 1.09, "Ti127–O123": 1.98, "O123–H126": 5.67, "Ti127–C148": 5.78}, "bonded_neighbours_Å": {"O123": "Ti106 1.78, Ti127 1.98", "H126": "C148 1.09", "Ti127": "O123 1.98, 11 C at 2.16 to 2.42", "C148": "H151 1.09, H150 1.09, H149 1.09, H126 1.09"}, "bader_charges_e": {"O123": -1.15, "H126": 0.0, "Ti127": 1.88, "C148": 0.01}, "gap_eV": {"r²SCAN+rVV10": 1.46, "HSE06-D3(BJ)": 2.22}, "dipole_e_Å": 0.51}, {"state": "the surface after the step", "is": "a minimum", "lengths_Å": {"Ti127–O123": 1.98}, "bonded_neighbours_Å": {"O123": "Ti106 1.78, Ti127 1.98", "Ti127": "O123 1.98, 11 C at 2.16 to 2.42"}, "bader_charges_e": {"O123": -1.15, "Ti127": 1.88}, "gap_eV": {"r²SCAN+rVV10": 1.48, "HSE06-D3(BJ)": 2.24}, "band_edges_from_the_vacuum_eV": {"r²SCAN+rVV10": {"highest_filled": -5.65, "lowest_empty": -4.17}, "HSE06-D3(BJ)": {"highest_filled": -6.05, "lowest_empty": -3.81}}, "dipole_e_Å": 0.53}, {"state": "the leaving gas", "is": "a molecule of CH₄", "lengths_Å": {"H126–C148": 1.09}, "bonded_neighbours_Å": {"H126": "C148 1.09", "C148": "H151 1.09, H126 1.09, H150 1.09, H149 1.09"}, "bader_charges_e": {"H126": 0.0, "C148": 0.02}, "homo_lumo_gap_eV": {"r²SCAN+rVV10": 9.73, "HSE06-D3(BJ)": 10.18}}]}, "structures": {"about": "Positions in Å of the reacting groups and the atoms that hold them, with the vacuum along +z. The slab is periodic in its plane, so two bonded atoms may be printed a cell apart. The minima and saddles are r²SCAN+rVV10's.", "the path's start": "Ti106 11.32 1.43 15.51; O123 11.28 2.49 17.00; H126 10.89 2.14 17.84; Ti127 10.99 2.14 20.57; C128 9.72 3.75 21.81; C129 9.03 3.53 20.60; C130 9.84 3.99 19.54; C131 11.04 4.47 20.09; C132 10.97 4.31 21.50; H133 9.36 3.50 22.79; H134 8.06 3.06 20.50; H135 9.57 3.99 18.49; H136 11.85 4.90 19.53; H137 11.72 4.60 22.21; C138 12.57 0.31 20.57; C139 12.77 1.01 19.36; C140 13.19 2.31 19.67; C141 13.30 2.41 21.08; C142 12.92 1.17 21.63; H143 12.20 -0.70 20.66; H144 12.60 0.61 18.37; H145 13.43 3.08 18.95; H146 13.63 3.28 21.63; H147 12.87 0.93 22.68; C148 9.86 1.07 19.06; H149 9.02 1.52 18.51; H150 9.41 0.62 19.97; H151 10.26 0.24 18.49; C152 10.16 1.05 22.29; H153 10.42 -0.01 22.22; H154 9.08 1.15 22.30; H155 10.54 1.42 23.25", "saddle 1": "Ti106 11.31 1.42 15.55; O123 11.24 2.42 17.00; H126 10.71 1.98 18.00; Ti127 11.04 2.22 20.37; C128 9.85 3.85 21.66; C129 9.13 3.68 20.45; C130 9.94 4.13 19.39; C131 11.18 4.54 19.93; C132 11.12 4.37 21.34; H133 9.49 3.60 22.65; H134 8.14 3.26 20.35; H135 9.67 4.15 18.35; H136 12.00 4.94 19.36; H137 11.89 4.62 22.05; C138 12.52 0.32 20.45; C139 12.75 0.97 19.22; C140 13.23 2.26 19.49; C141 13.34 2.40 20.90; C142 12.89 1.20 21.49; H143 12.10 -0.67 20.57; H144 12.57 0.55 18.24; H145 13.51 3.00 18.76; H146 13.71 3.27 21.43; H147 12.82 1.00 22.55; C148 9.83 1.20 18.78; H149 8.89 1.60 18.38; H150 9.58 0.89 19.82; H151 10.07 0.26 18.27; C152 10.10 1.13 22.04; H153 10.30 0.06 21.95; H154 9.02 1.28 22.05; H155 10.49 1.46 23.00", "saddle 2": "Ti106 11.31 1.41 15.59; O123 11.25 2.41 16.97; H126 9.53 1.44 18.23; Ti127 10.95 2.12 19.98; C128 9.49 3.52 21.26; C129 8.91 3.38 19.98; C130 9.78 3.98 19.04; C131 10.91 4.46 19.72; C132 10.74 4.17 21.10; H133 9.07 3.18 22.19; H134 7.98 2.89 19.75; H135 9.61 4.03 17.97; H136 11.75 4.95 19.25; H137 11.42 4.43 21.90; C138 12.63 0.42 20.30; C139 12.81 0.98 19.02; C140 13.14 2.35 19.19; C141 13.19 2.61 20.58; C142 12.84 1.43 21.27; H143 12.34 -0.60 20.51; H144 12.67 0.47 18.08; H145 13.33 3.04 18.39; H146 13.44 3.56 21.02; H147 12.76 1.31 22.33; C148 9.41 0.42 18.61; H149 8.43 0.31 19.07; H150 10.18 0.08 19.31; H151 9.51 -0.22 17.73; C152 10.05 0.90 21.58; H153 10.39 -0.14 21.51; H154 8.97 0.93 21.48; H155 10.32 1.26 22.57", "the path's end": "Ti106 11.32 1.44 15.64; O123 11.34 2.27 17.21; H126 9.29 -2.79 18.74; Ti127 11.07 1.87 19.14; C128 9.54 2.60 20.86; C129 8.91 2.86 19.62; C130 9.69 3.81 18.93; C131 10.80 4.14 19.73; C132 10.69 3.42 20.94; H133 9.21 1.90 21.60; H134 8.01 2.40 19.25; H135 9.48 4.20 17.95; H136 11.59 4.84 19.47; H137 11.37 3.46 21.77; C138 12.07 -0.12 20.06; C139 12.78 0.17 18.88; C140 13.44 1.41 19.05; C141 13.13 1.89 20.34; C142 12.28 0.94 20.97; H143 11.46 -0.99 20.23; H144 12.78 -0.41 17.97; H145 14.06 1.91 18.32; H146 13.48 2.82 20.76; H147 11.86 1.01 21.96; C148 9.69 -3.75 19.07; H149 9.50 -3.88 20.13; H150 10.76 -3.78 18.87; H151 9.20 -4.55 18.51; C152 9.64 0.30 18.78; H153 10.13 -0.53 18.27; H154 8.87 0.70 18.12; H155 9.15 -0.07 19.68"}, "run_times": ["search for the step's paths with the learned potential PET-MAD and D3(BJ) (155 atoms): 8,676 s on 16 vCPUs (AMD EPYC).", "first guesses at the step's saddles with the learned potential PET-MAD and D3(BJ) (155 atoms): 603 s on 16 vCPUs (AMD EPYC).", "searches for saddles and their ends with a learned potential, and not DFT, 3 runs (155 atoms): 39 to 430 s each on one shared H100.", "turning groups about their bonds, with no energies: 2 s on 4 vCPUs (AMD EPYC).", "relaxations with a learned potential, and not DFT, 2 runs (150 to 155 atoms): 47 to 54 s each on one shared H100.", "checks of the proposed structures with the learned potential PET-MAD and D3(BJ), 2 runs (155 atoms): 135 to 442 s each on 8 vCPUs (AMD EPYC, Intel Xeon).", "r²SCAN+rVV10 relaxation in our DFT code, with the learned potential PET-MAD choosing the steps, 11 runs (126 to 155 atoms): 88 to 572 s each on 16 vCPUs (AMD EPYC, Intel Xeon).", "r²SCAN+rVV10 single point in our DFT code, with a search for lower electronic states, 16 runs (126 to 155 atoms): 220 to 1,893 s each on 16 vCPUs (AMD EPYC, AMD EPYC 9755, Intel Xeon, Intel Xeon 6975P-C).", "r²SCAN+rVV10 relaxation of a molecule in our DFT code, with the learned potential PET-MAD choosing the steps (29 atoms): 63 s on 16 vCPUs (AMD EPYC).", "r²SCAN+rVV10 single point of a molecule in our DFT code, with a search for lower electronic states (29 atoms): 60 s on 16 vCPUs (AMD EPYC 9755).", "r²SCAN+rVV10 search for saddles and their ends in our DFT code, with the learned potential PET-MAD choosing the steps (155 atoms): 10,304 s on 16 vCPUs (AMD EPYC).", "search for the lowest product with the learned potential PET-MAD and D3(BJ) (155 atoms): 964 s on 16 vCPUs (AMD EPYC).", "r²SCAN+rVV10 relaxation of a molecule in our DFT code, with the learned potential PET-MAD choosing the steps, 2 runs (5 atoms): 21 to 35 s each on 8 vCPUs (AMD EPYC, Intel Xeon).", "r²SCAN+rVV10 single point of a molecule in our DFT code, with a search for lower electronic states, 2 runs (5 atoms): 20 to 52 s each on 8 vCPUs (AMD EPYC, Intel Xeon).", "rev-vdW-DF2 single point of a molecule in our DFT code, with a search for lower electronic states (29 atoms): 21 s on 16 vCPUs (AMD EPYC).", "RPBE single point of a molecule in our DFT code, with a search for lower electronic states (29 atoms): 54 s on 16 vCPUs (Intel Xeon).", "HSE06-D3(BJ) single point of a molecule in our DFT code, with a search for lower electronic states (29 atoms): 44 s on 16 vCPUs (AMD EPYC).", "ωB97M-V single point of a molecule in our DFT code, with a search for lower electronic states (29 atoms): 139 s on 16 vCPUs (AMD EPYC).", "rev-vdW-DF2 single point of a molecule in our DFT code, with a search for lower electronic states (5 atoms): 105 s on 8 vCPUs (Intel Xeon).", "RPBE single point of a molecule in our DFT code, with a search for lower electronic states (5 atoms): 17 s on 8 vCPUs (AMD EPYC).", "HSE06-D3(BJ) single point of a molecule in our DFT code, with a search for lower electronic states (5 atoms): 33 s on 8 vCPUs (AMD EPYC).", "ωB97M-V single point of a molecule in our DFT code, with a search for lower electronic states (5 atoms): 163 s on 8 vCPUs (Intel Xeon).", "rev-vdW-DF2 single point in our DFT code, with a search for lower electronic states (126 atoms): 188 s on 16 vCPUs (AMD EPYC).", "RPBE single point in our DFT code, with a search for lower electronic states (126 atoms): 149 s on 16 vCPUs (AMD EPYC).", "HSE06-D3(BJ) single point in our DFT code, with a search for lower electronic states (126 atoms): 33 s on one H200.", "ωB97M-V single point in our DFT code, with a search for lower electronic states (126 atoms): 94 s on one H100.", "rev-vdW-DF2 single points on 6 structures in our DFT code, with a search for lower electronic states (155 atoms): 1,073 s on 16 vCPUs (Intel Xeon).", "RPBE single points on 6 structures in our DFT code, with a search for lower electronic states (155 atoms): 1,208 s on 16 vCPUs (Intel Xeon).", "HSE06-D3(BJ) single points on 6 structures in our DFT code, with a search for lower electronic states (155 atoms): 230 s on one H100.", "a run of our DFT code that needed more memory (150 atoms): 6,475 s on 16 vCPUs (Intel Xeon).", "ωB97M-V single points on 6 structures in our DFT code, with a search for lower electronic states (155 atoms): 865 s on one H100.", "r²SCAN+rVV10 force constants by finite differences in our DFT code, 8 runs (29 to 155 atoms): 272 to 1,816 s each on 16 vCPUs (AMD EPYC, Intel Xeon, Intel Xeon 6975P-C).", "r²SCAN+rVV10 force constants by finite differences in our DFT code (5 atoms): 116 s on 8 vCPUs (AMD EPYC)."]}